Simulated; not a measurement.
{"formula": "CsIBr6", "space_group": "C2/m", "property": "band gap", "method": {"name": "HSE06, without phonons or spin–orbit coupling, but for the values that name the coupling", "program": "dft", "known_error": "In our tests on 150 semiconductors to which it gave 1 to 4 eV, HSE06 missed the measured gap by 0.3 eV on average, and was up to about 1 eV too narrow in ionic ones."}, "notes": ["The change that spin–orbit coupling makes to the gap is from HSE06 made self-consistent with it.", "In our tests on 16 gaps under 4 eV, HSE06 with the coupling was 0.2 eV narrower than measured on average, and it can be 1 eV narrower in an ionic crystal.", "Coordinates of k are in the reciprocal axes of the conventional cell."], "values": {"band_gap_eV": 1.89, "gap_type": "direct", "valence_top_at": "zone-boundary point k = (0, 1, 0)", "conduction_bottom_at": "zone-boundary point k = (0, 1, 0)", "least_direct_gap_eV": 1.89, "band_gap_with_spin_orbit_eV": 1.72, "least_direct_gap_with_spin_orbit_eV": 1.72}, "structure": {"cell": {"a": 8.88, "b": 11.2, "c": 6.437, "beta": 106.07}, "sites": [["Cs", "2a", 0, 0, 0], ["I", "2d", 0, 0.5, 0.5], ["Br", "4i", 0.2161, 0, 0.5743], ["Br", "8j", 0.1655, 0.3079, 0.8592]], "relaxed_in": "r²SCAN+rVV10", "starting_structure": "a calculated one from the Alexandria database"}, "ground_state": {"method": "r²SCAN+rVV10", "program": "dft", "energy_above_hull_meV_per_atom": 55, "band_gap_eV": 1.2, "band_gap_with_spin_orbit_eV": 1.11, "magnetic_order": "none"}, "run_times": {"this_property": ["HSE06 single point with band energies, 2 runs (8 atoms): 10 s (12 k-points, bands at 1 k-point) and 21 s (54 k-points, bands at 6 k-points) on 16 vCPUs (Intel Xeon).", "HSE06+SOC single point with band energies (8 atoms, 12 k-points, bands at 1 k-point): 57 s on 16 vCPUs (Intel Xeon).", "Together these used 23 vCPU-minutes."]}}